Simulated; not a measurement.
{"formula": "TiP2S6", "space_group": "Fdd2", "property": "second-order optical susceptibility", "method": {"name": "r²SCAN perturbation theory to third order, for the electrons at low frequency with the ions held, on the structure from r²SCAN+rVV10", "program": "The DFT code, with our own scripts for the figures over directions", "known_error": "In our tests on 17 crystals with gaps over 1.5 eV in r²SCAN, a main entry was typically 15% from the one measured with infrared light and at worst 3 times it, in NaNO₂, and small entries were far rougher."}, "notes": ["The response has local fields but no excitons, and keeps r²SCAN's own gap, which is about 1.6 eV on its k-mesh, though a mesh can miss the band edges.", "d is half of χ⁽²⁾, in Voigt's notation with x, y and z along a, b and c. Symmetry, and Kleinman's at low frequency, gives the entries that aren't listed, and all change sign in the inverted crystal.", "A powder's d is Kurtz and Perry's root mean square over orientations, which ignores phase matching. The largest d is a size, without its sign.", "The remaining notes are on the crystal's structure and ground state.", "The gap in r²SCAN+rVV10 is typically 20 to 30% too narrow, by our tests."], "caution": "The crystal's structure or ground state is in some doubt; see the notes after the results.", "structure": {"cell": {"a": 7.629, "b": 11.147, "c": 21.025}, "sites": [["Ti", "8a", 0, 0, 0], ["P", "16b", 0.112, 0.0626, 0.1625], ["S", "16b", 0.013, 0.23, 0.1722], ["S", "16b", 0.0182, 0.2178, 0.9879], ["S", "16b", 0.0182, 0.2713, 0.329]], "relaxed_in": "r²SCAN+rVV10", "starting_structure": "a calculated one from the Materials Project"}, "values": {"powder_d_pm_per_V": 30.0, "largest_d_with_pump_and_harmonic_polarised_alike_pm_per_V": 47.5, "light_polarised_for_that_d": "along c", "d_pm_per_V": {"d33": 47.5, "d32": -41.5, "d31": -6.68}, "refractive_indices_for_light_polarised": {"along a": 2.14, "along b": 2.39, "along c": 2.718}, "miller_ratio_pm_per_V": 0.256}, "ground_state": {"method": "r²SCAN+rVV10", "program": "dft", "energy_above_hull_meV_per_atom": 0, "magnetic_order": "none"}, "notes_on_the_results": {"notes": ["Miller's ratio is the powder's d over the cube of the mean linear susceptibility. The run bounds its own numerical error at 0.20 pm/V in an entry of d.", "The remaining notes are on the crystal's structure and ground state.", "The crystal's relaxation began in space group P1 with 18 atoms in the primitive cell, and ended within 0.03 Å of the higher symmetry of space group Fdd2.", "Learned potentials relaxed some other structures of this formula and put them higher, and DFT didn't calculate them, so one may still be lower."]}, "run_times": {"this_property": ["r²SCAN DFPT Raman tensors and χ⁽²⁾ with their ground state (18 atoms, 32 k-points, further k-points of its own for the field's response): 5.9 min on 16 vCPUs (Intel Xeon)."]}}